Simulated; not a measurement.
{"formula": "AlTa3N4", "space_group": "Pm-3m", "property": "band gap", "method": {"name": "HSE06, without phonons or spin–orbit coupling, but for the values that name the coupling", "program": "dft", "known_error": "In our tests HSE06 closed several narrow gaps, of up to 0.3 eV, and an optical one of 0.75 eV. A zero can also be false where the real crystal has a lower symmetry."}, "notes": ["The calculation keeps the crystal's symmetry, so it could miss a gap that needs orbitals or charges to order, or atoms to pair."], "values": {"band_gap_eV": 0.0, "band_gap_with_spin_orbit_eV": 0.0}, "structure": {"cell": {"a": 4.356}, "sites": [["Al", "1a", 0, 0, 0], ["Ta", "3c", 0, 0.5, 0.5], ["N", "1b", 0.5, 0.5, 0.5], ["N", "3d", 0.5, 0, 0]], "relaxed_in": "r²SCAN", "starting_structure": "an ordered model of a disordered alloy, made by putting other elements into a structure from the Materials Project or the Crystallography Open Database and relaxing it with the learned potential PET-OMat"}, "ground_state": {"method": "r²SCAN", "program": "dft", "energy_above_hull_meV_per_atom": 570, "band_gap_eV": 0.0, "band_gap_with_spin_orbit_eV": 0.0, "magnetic_order": "none"}, "notes_on_the_results": {"notes": ["When HSE06 is made self-consistent with spin–orbit coupling, there is still no gap."]}, "run_times": {"this_property": ["HSE06 single point with band energies (8 atoms, 256 k-points, bands at 3 k-points): 28 s on 16 vCPUs (AMD EPYC).", "HSE06 single point (8 atoms, 256 k-points): 11 s on 16 vCPUs (AMD EPYC).", "r²SCAN+SOC single point with band energies (8 atoms, 500 k-points, with a search for the band edges over many further k-points): 7 s on 16 vCPUs (AMD EPYC).", "HSE06+SOC single point with band energies (8 atoms, 256 k-points, bands at 1 k-point): 1.9 min on 16 vCPUs (AMD EPYC).", "Together these used 42 vCPU-minutes."]}}